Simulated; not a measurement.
{"formula": "Bi2NiO6", "space_group": "Pnnm", "property": "magnetic ground state among collinear orders", "method": {"name": "r²SCAN+U (U = 2.4 eV on Ni)", "program": "dft", "known_error": "On oxides and halides with a U in our tests, it told rightly whether a magnet has a net moment or is an antiferromagnet in 158 of 184, missed measured ordered moments by 0.3 μB on average, and gave an order to 10 of 11 that really have none."}, "notes": ["The moments are spins alone, and a site's is that within a sphere whose radius is about 0.4 of its atom's shortest bond.", "A label such as O1 counts that element's sites, in the structure's order.", "The values with spin–orbit coupling rest on a further run, with no atom moved and the spins started along c. All the others leave it out.", "The ground state's band edges weren't searched for again with spin–orbit coupling, so its gap with that may be too wide. The ground state's two gaps alone don't show whether spin–orbit coupling has inverted the bands.", "In our tests on oxides of divalent Mn or Ni, the gap in r²SCAN with a U was mostly too narrow, by up to 1.8 eV."], "caution": "Some of these results are doubtful; see the notes after them.", "structure": {"cell": {"a": 4.891, "b": 5.418, "c": 8.949}, "sites": [["Bi", "4e", 0, 0, 0.1867], ["Ni", "2c", 0, 0.5, 0], ["O", "4g", 0.1969, 0.1779, 0], ["O", "8h", 0.2313, 0.6646, 0.1632]], "relaxed_in": "r²SCAN+U (U = 2.4 eV on Ni)", "starting_structure": "a calculated one from the Alexandria database"}, "values": {"magnetic_order": "antiferromagnetic", "kind_of_order_is_decided_in_this_method": true, "net_moment_μB_per_formula_unit": 0.0, "site_moments_μB": {"Ni": [1.64, -1.64], "O1": [0.05, -0.05, 0.0]}, "with_spin_orbit": {"sizes_of_spin_moments_μB": {"Ni": 1.64}}, "without_it_on_the_same_k_points": {"sizes_of_spin_moments_μB": {"Ni": 1.64}}, "list_of_orders": [{"order": "the ground state's order (spins opposed in all of the Ni–Ni pairs at 4.89 Å, none at 5.42 Å and half at 5.77 Å)", "energy_meV_per_magnetic_atom": -2.3}, {"order": "spins opposed in all of the Ni–Ni pairs at 4.89 Å, all at 5.42 Å and half at 5.77 Å", "energy_meV_per_magnetic_atom": -1.9}, {"order": "spins opposed in none of the Ni–Ni pairs at 4.89 Å, all at 5.42 Å and half at 5.77 Å", "energy_meV_per_magnetic_atom": -0.3}, {"order": "spins opposed in none of the Ni–Ni pairs at 4.89 Å, none at 5.42 Å and half at 5.77 Å", "energy_meV_per_magnetic_atom": -0.3}, {"order": "parallel spins", "energy_meV_per_magnetic_atom": 0}]}, "ground_state": {"method": "r²SCAN+U", "program": "dft", "energy_above_hull_meV_per_atom": 45}, "notes_on_the_results": {"notes": ["By their coarse meshes of k-points, the list's energies can be several meV off.", "Another structure of this formula, one from the Materials Project in space group P4_2/mnm, lies 32 meV per atom below the crystal.", "Spins are opposed in all of the Ni–Ni pairs at 4.89 Å and in none at 5.42 Å. The spins form (100) layers 2.4 Å apart, two up and two down.", "This is the lowest state found from seven collinear starts. The list's distances and energies, per Ni, are from rougher runs with fewer k-points, on the structure relaxed from parallel spins. With the two compared states relaxed and with the full k-points, this state lies 2.8 meV per Ni below parallel spins. The list leaves out further states, from +3.0 up.", "The electrons with a U may settle in several states, and this is the lowest that a search found in this cell."]}}